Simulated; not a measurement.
{"formula": "Rb2ThPuS4", "space_group": "P2/m", "property": "electric field gradients and quadrupole couplings", "method": {"name": "r²SCAN+rVV10", "program": "dft", "known_error": "In our tests on 74 crystals, none a known magnet or with a U, 83 quadrupole couplings lay typically 10% from the measured ones, but small ones can be far off, and in four salts with nearly degenerate d orbitals Fe's Mössbauer splittings were mostly 1.6 to 3 times too large."}, "notes": ["The gradients are for atoms at rest. Vzz is the tensor's principal value of largest size. A coupling is the size of eQVzz/h, for the isotope's tabulated quadrupole moment Q (Stone, IAEA, INDC(NDS)-0833, 2021). A site's number counts its element's sites in the structure's order.", "Spin–orbit coupling is left out, which can move the gradients at and beside Th and Pu. In our tests it moved some heavy elements' by next to nothing, and Bi's in Bi₂Se₃ by over half.", "We haven't compared a gradient at Th with measurement, so the known error doesn't cover it.", "The gradients are those of the magnetic state, whose order, uneven filling of the orbitals or slight distortion can give a site a gradient or an asymmetry that the structure's symmetry forbids. Where it makes a site's atoms differ, the largest is given. An NQR line leaves out the hyperfine field of that order, which would split it.", "The remaining notes are on the crystal's structure and ground state.", "A partly filled 5f shell has several states in r²SCAN, and a calculation can end in one that is up to 0.1 eV per atom above the lowest, with another gap and another ranking of the magnetic orders. In our tests, r²SCAN's volumes for metals with moments on plutonium ran from 6% too small to 10% too large.", "The ground state's moments on plutonium are the spins alone, without the orbital moments that spin–orbit coupling brings. The real moments on plutonium, and their order, may be quite different, and in many such metals they vanish.", "DFT can miss strong correlation in the 5f bands of plutonium, so the real states at the Fermi level may be quite different.", "r²SCAN+rVV10 can give a metal moments that are too large, or that the real one lacks, and can choose the wrong order."], "caution": "Some of these results are doubtful; see the notes after them.", "values": {"sites": {"Rb1": {"Vzz_1e21_V_per_m2": -5.87, "asymmetry": 0.17, "Vzz_axis": "at 47° to its shortest bond (to S)", "isotope": "87Rb", "quadrupole_coupling_size_MHz": 18.9, "highest_NQR_line_MHz": 9.52}, "Rb2": {"Vzz_1e21_V_per_m2": -5.23, "asymmetry": 0.11, "Vzz_axis": "at 47° to its shortest bond (to S)", "isotope": "87Rb", "quadrupole_coupling_size_MHz": 16.9, "highest_NQR_line_MHz": 8.46}, "Th": {"Vzz_1e21_V_per_m2": 14.2, "asymmetry": 0.71, "isotope": "229Th", "quadrupole_coupling_size_MHz": 1067, "highest_NQR_line_MHz": 296}, "Pu": {"Vzz_1e21_V_per_m2": null}, "S1": {"Vzz_1e21_V_per_m2": 0.31, "asymmetry": 0.31, "isotope": "33S", "quadrupole_coupling_size_MHz": 0.516, "highest_NQR_line_MHz": 0.262}, "S2": {"Vzz_1e21_V_per_m2": -0.62, "asymmetry": 0.27, "isotope": "33S", "quadrupole_coupling_size_MHz": 1.04, "highest_NQR_line_MHz": 0.527}}}, "structure": {"cell": {"a": 7.224, "b": 4.167, "c": 7.989, "beta": 107.41}, "sites": [["Rb", "1a", 0, 0, 0], ["Rb", "1e", 0.5, 0.5, 0], ["Th", "1f", 0, 0.5, 0.5], ["Pu", "1g", 0.5, 0, 0.5], ["S", "2m", 0.2289, 0, 0.7004], ["S", "2n", 0.2594, 0.5, 0.3019]], "relaxed_in": "r²SCAN+rVV10", "starting_structure": "a calculated one from the Alexandria database"}, "ground_state": {"method": "r²SCAN+rVV10", "program": "dft", "energy_above_hull_meV_per_atom": 44, "magnetic_order": "antiferromagnetic", "kind_of_order_is_decided_in_this_method": false}, "notes_on_the_results": {"notes": ["In 10²¹ V/m², Vzz comes out as +18.8 (asymmetry 0.96) at Pu. That isn't given as a value, since the f shell may be partly filled, and this calculation can't be relied on for which of its orbitals are filled.", "At Th, S1 and S2, a coarser mesh of k-points may change the gradient by up to a quarter, or by 0.04 × 10²¹ V/m² where it is small.", "Where the asymmetry is near 1, Vzz's sign and axis say little.", "The remaining notes are on the crystal's structure and ground state.", "The magnetic order is undecided, since the lowest states are too close to rank with confidence.", "Spin–orbit coupling takes the ground state's density of states at the Fermi level from 0.31 to 0.62 per eV per atom. So large a change may come from a sharp peak, and is then unreliable."]}, "run_times": {"this_property": ["r²SCAN+rVV10 single point with electric field gradients, 2 runs (16 atoms, spin-polarised): 2.0 min (216 k-points) and 3.3 min (420 k-points) on 16 vCPUs (Intel Xeon)."]}}